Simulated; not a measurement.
{"formula": "Ca6PN2I3", "space_group": "C2/m", "property": "Bader charges", "method": {"name": "r²SCAN+rVV10, with Bader's analysis of the density", "program": "our DFT code", "known_error": "In our tests on over 100 crystals, our DFT code's and VASP's mean charges of an element differed by 0.01 e in the median, and by about 0.3 e at most, in perchlorates, where our DFT code's match a calculation with all the electrons."}, "notes": ["A Bader charge is not an oxidation state: in a salt it's usually smaller, and in an alloy it also counts how the atoms share the space.", "Our own script averages the atoms' charges, and gives any maximum of the density on a bond between two like atoms of a non-metal or metalloid to those atoms.", "The values leave out spin–orbit coupling.", "The remaining notes are on the crystal's structure and ground state.", "The gap in r²SCAN+rVV10 is typically 20 to 30% too narrow, by our tests."], "structure": {"cell": {"a": 6.823, "b": 11.815, "c": 7.658, "beta": 107.27}, "sites": [["Ca", "4i", 0.3079, 0, 0.8287], ["Ca", "8j", 0.24, 0.1827, 0.1726], ["P", "2a", 0, 0, 0], ["N", "4g", 0, 0.3334, 0], ["I", "2d", 0, 0.5, 0.5], ["I", "4h", 0, 0.1629, 0.5]], "relaxed_in": "r²SCAN+rVV10", "starting_structure": "a calculated one from the Alexandria database"}, "values": {"mean_charges_e": {"Ca": 1.44, "P": -2.02, "N": -2.05, "I": -0.83}, "mean_basin_volumes_Å3": {"Ca": 14.0, "P": 37.0, "N": 23.4, "I": 42.3}}, "ground_state": {"method": "r²SCAN+rVV10", "program": "our DFT code", "energy_above_hull_meV_per_atom": 23, "magnetic_order": "none"}, "run_times": {"this_property": ["Our DFT code, r²SCAN+rVV10 single point with Bader charges (12 atoms, 160 k-points): 13 s on 16 vCPUs (Intel Xeon)."]}}